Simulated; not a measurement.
{"formula": "MgWF6", "space_group": "R-3", "property": "quasiparticle band gap", "method": {"name": "G₀W₀ from r²SCAN, without phonons or spin–orbit coupling", "program": "VASP 6.6.1", "known_error": "We have no test on such magnets, and in our tests on 16 magnetic insulators of 3d metals, G₀W₀ from r²SCAN missed the measured gap, mostly an optical one, by 0.35 eV on average and by 1.1 at worst, and was usually too narrow. Our tests of G₀W₀ on magnets broadened the response by 0.4 eV, and not by 0.1 as here, and didn't use VASP's spectral method."}, "notes": ["The d orbitals of W are filled as in the ground state, but neither r²SCAN nor G₀W₀ has a U.", "The least direct gap is taken within one spin.", "Spin–orbit coupling on W could move the gap by tenths of an eV or more, either way.", "Excitations within a partly filled d shell can absorb light far below this gap.", "VASP gives the quasiparticle levels, in the ground state's magnetic order, and our own scripts extrapolate them in k-points and basis and interpolate them between k-points.", "Coordinates of k are in the reciprocal axes of the conventional cell.", "The remaining notes are on the crystal's structure and ground state.", "The gap in r²SCAN+U may be too narrow, but a U on Mo or W can also open a gap in a crystal that is really a metal.", "The magnetic orders were compared without spin–orbit coupling, which is strong on W, and can change which is lowest.", "r²SCAN+U can choose the wrong magnetic order, or give one to a crystal that really has none."], "caution": "Some of these results are doubtful; see the notes after them.", "values": {"band_gap_eV": 3.87, "gap_type": "indirect, but nearly direct", "valence_top_at": "zone-boundary point k = (0, 0, 1.5)", "conduction_bottom_at": "zone-boundary point k = (0.5, 0, 0.5)", "least_direct_gap_eV": 3.9, "least_direct_gap_at": "zone-boundary point k = (0.5, 0, 0.5)", "numerical_error_eV": 0.07, "band_gap_with_spin_orbit_eV": null, "band_gap_in_r²SCAN_eV": 0.66, "distance_between_the_two_spins'_valence_tops_eV": 5.42, "distance_between_the_two_spins'_conduction_bottoms_eV": 0.79, "quasiparticle_weight_at_valence_top": 0.73, "quasiparticle_weight_at_conduction_bottom": 0.71}, "structure": {"cell": {"a": 5.142, "c": 14.021}, "sites": [["Mg", "3a", 0, 0, 0], ["W", "3b", 0, 0, 0.5], ["F", "18f", 0.003, 0.3874, 0.2512]], "relaxed_in": "r²SCAN+U (U = 3 eV on W)", "starting_structure": "a calculated one from the Materials Project"}, "ground_state": {"method": "r²SCAN+U", "program": "our DFT code", "energy_above_hull_meV_per_atom": 0, "band_gap_eV": 2.34, "band_gap_with_spin_orbit_eV": 2.25, "magnetic_order": "ferromagnetic", "kind_of_order_is_decided_in_this_method": false}, "notes_on_the_results": {"notes": ["Both edges belong to the majority spin.", "Other k-points, in another valley or along a flat band, lie so near an edge in energy that whether the gap is direct is too close to tell.", "The valence top of the majority spin lies 5.42 eV above the other spin's, and the conduction bottom of the majority spin lies 0.79 eV below the other spin's. The two bottoms lie 1.04 eV apart in r²SCAN+U and 0.92 eV apart in r²SCAN.", "By their charge within the atoms' spheres, the states at the top are 68% W d and 19% F p, and those at the bottom 69% W d and 16% F p. Those at the other spin's bottom are 70% W d and 14% F p. In these runs r²SCAN's own gap is 0.66 eV. The electrons' permittivity ε∞, in the RPA on r²SCAN's orbitals, is 2.2 on the finest mesh. The quasiparticles' weights Z are 0.73 at the top and 0.71 at the bottom.", "Convergence: meshes of 8, 16 and 25 k-points, with the screening and the empty bands cut off at 100 eV, put the two edge states 3.76 eV apart. Extrapolating the mesh changes that by −0.01 eV, and extrapolating the basis by +0.13 eV. These steps are numerical, and only their sum is G₀W₀'s gap. The basis's effect was found on a coarse mesh, with cutoffs of up to 400 eV, and carried to these states by a fit on their orbitals. The gap's numerical error is about ±0.07 eV, mostly from the basis. The error of the conduction bottoms' distance is about ±0.06 eV.", "With spin–orbit coupling and the spins along c, the gap is 3.81 eV and the two spins' conduction bottoms lie 0.87 eV apart. The shifts are those of like states in self-consistent r²SCAN+U, at the edges' k-points and others near them in energy. That run has a U of 4 eV, starts from the collinear filling of the d orbitals, and tries no other. These values with the coupling are unsure, since on W the coupling may be strong enough to reorder a shell or to bring another level to the gap, which such shifts would miss.", "The main G₀W₀ runs broaden the response by 0.1 eV, on 512 frequencies, and find the self-energy by VASP's spectral method, with their GW step on an unpatched build. Those for the basis's effect, of which only the differences are used, broaden it by 0.4 eV, on 128, with the same method and build. The numerical error has no term for either broadening, which can leave the gap too wide where the starting gap is narrow.", "The remaining notes are on the crystal's structure and ground state.", "The magnetic order is undecided, since the lowest states are too close to rank with confidence."]}, "run_times": {"this_property": ["Our DFT code, r²SCAN+U single point with band energies (8 atoms, 8×8×8 k-mesh, bands at 4 k-points, spin-polarised): 28 s on 16 vCPUs (Intel Xeon)."]}}